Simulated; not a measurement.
{"formula": "AgCuTiTe3", "space_group": "C2/m", "property": "band gap", "method": {"name": "HSE06, without phonons or spin–orbit coupling, but for the values that name the coupling", "program": "dft", "known_error": "In our tests on nine compounds of Cu with an early transition metal, HSE06 was usually too wide, by 0.3 eV on average, and in two such oxides of Ag it was within 0.25."}, "notes": ["HSE06's band edges were sought on its k-mesh, at points where the ground state's bands lie at or near their edges, and where its own levels pointed to a narrower gap. So a place that symmetry doesn't fix is usually taken from those bands, and is only rough.", "The change that spin–orbit coupling makes to the gap is from HSE06 made self-consistent with it.", "Coordinates of k are in the reciprocal axes of the conventional cell."], "structure": {"cell": {"a": 20.489, "b": 4.057, "c": 7.108, "beta": 94.46}, "sites": [["Ag", "4i", 0.0394, 0, 0.172], ["Cu", "4i", 0.283, 0, 0.5709], ["Ti", "4i", 0.3513, 0, 0.9276], ["Te", "4i", 0.0981, 0, 0.8376], ["Te", "4i", 0.2461, 0, 0.2107], ["Te", "4i", 0.4094, 0, 0.606]], "relaxed_in": "r²SCAN+rVV10", "starting_structure": "a calculated one, made by putting other elements into a structure from the Materials Project or the Crystallography Open Database and relaxing it with the learned potential PET-OMat"}, "values": {"band_gap_eV": 0.53, "gap_type": "indirect", "valence_top_at": "near k = (0.63, 0.02, −0.13)", "conduction_bottom_at": "zone-boundary point k = (0, 0, 0.5)", "least_direct_gap_eV": 0.71, "least_direct_gap_at": "near k = (0.82, 0.01, −0.09)", "band_gap_with_spin_orbit_eV": 0.45, "least_direct_gap_with_spin_orbit_eV": 0.63}, "ground_state": {"method": "r²SCAN+rVV10", "program": "dft", "energy_above_hull_meV_per_atom": 37, "band_gap_eV": 0.14, "band_gap_with_spin_orbit_eV": 0.1, "magnetic_order": "none"}, "notes_on_the_results": {"notes": ["The coupling changes the ground state's gap, and its direct gaps on average, by so little that the bands are taken not to be inverted by it."]}, "run_times": {"this_property": ["HSE06 single point with band energies, 10 runs (12 atoms): from 29 s (15 k-points, bands at 14 k-points) to 50 s (15 k-points, bands at 15 k-points) on 16 vCPUs, summing to 6.5 min.", "HSE06 single point, 3 runs (12 atoms): from 26 s (15 k-points) to 2.3 min (36 k-points) on 16 vCPUs, summing to 5.0 min.", "HSE06+SOC single point with band energies, 4 runs (12 atoms, 36 k-points): from 3.4 min (bands at 4 k-points) to 6.0 min (bands at 15 k-points) on 32 vCPUs (AMD EPYC), summing to 20 min.", "Together these used 14 vCPU-hours."]}}